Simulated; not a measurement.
{"formula": "Mn2Fe3Sn(PO4)6", "space_group": "P1", "property": "band gap", "method": {"name": "HSE06, without phonons or spin–orbit coupling", "program": "dft", "known_error": "In our tests on 44 magnetic insulators of 3d metals, HSE06 missed the measured gap, mostly an edge of absorption, by 0.7 eV on average, and was usually too wide."}, "notes": ["The least direct gap is taken within one spin.", "HSE06 can hold up moments and open a false gap in a compound that is really a metal, as many with one d electron or a mixed valence are.", "HSE06 with spin–orbit coupling isn't set up here for magnets.", "Spin–orbit coupling, which is left out, may change this gap.", "Coordinates of k are in the reciprocal axes of the conventional cell.", "The remaining notes are on the crystal's structure and ground state.", "r²SCAN+U can choose the wrong magnetic order, or give one to a crystal that really has none.", "With a U, an order of the d orbitals can distort a crystal far more than it really does."], "caution": "The crystal's structure or ground state is in some doubt; see the notes after the results.", "values": {"band_gap_eV": 0.64, "gap_type": "indirect", "valence_top_at": "Γ", "conduction_bottom_at": "zone-boundary point k = (0.5, 0, −0.5)", "least_direct_gap_eV": 0.69, "least_direct_gap_at": "zone-boundary point k = (0.5, 0, 0)", "band_gap_with_spin_orbit_eV": null, "sizes_of_the_largest_moments_within_atomic_spheres_μB": {"Mn": 4.26, "Fe": 4.03}}, "structure": {"cell": {"a": 8.472, "b": 8.48, "c": 8.607, "alpha": 119.28, "beta": 90.91, "gamma": 119.09}, "sites": [["Mn", "1a", 0, 0, 0], ["Mn", "1a", 0.4939, 0.008, 0.5074], ["Fe", "1a", 0.143, 0.7032, 0.8492], ["Fe", "1a", 0.3567, 0.2958, 0.6493], ["Fe", "1a", 0.8553, 0.2967, 0.1513], ["Sn", "1a", 0.6412, 0.7133, 0.3555], ["P", "1a", 0.0439, 0.8, 0.2476], ["P", "1a", 0.2462, 0.5039, 0.4586], ["P", "1a", 0.4462, 0.2045, 0.9578], ["P", "1a", 0.5502, 0.7935, 0.0381], ["P", "1a", 0.7505, 0.4947, 0.5457], ["P", "1a", 0.9613, 0.2042, 0.7541], ["O", "1a", 0.0021, 0.4262, 0.8216], ["O", "1a", 0.0537, 0.8338, 0.0841], ["O", "1a", 0.0892, 0.3247, 0.2634], ["O", "1a", 0.1122, 0.1729, 0.6837], ["O", "1a", 0.1832, 0.6241, 0.6113], ["O", "1a", 0.2386, 0.9728, 0.4058], ["O", "1a", 0.2466, 0.029, 0.9428], ["O", "1a", 0.3188, 0.3964, 0.5061], ["O", "1a", 0.3941, 0.8183, 0.9922], ["O", "1a", 0.4078, 0.6864, 0.4406], ["O", "1a", 0.4338, 0.1694, 0.7642], ["O", "1a", 0.477, 0.4215, 0.1099], ["O", "1a", 0.5133, 0.5741, 0.8912], ["O", "1a", 0.5634, 0.8361, 0.2379], ["O", "1a", 0.588, 0.3177, 0.5623], ["O", "1a", 0.6056, 0.1869, 0.01], ["O", "1a", 0.6841, 0.6144, 0.5067], ["O", "1a", 0.751, 0.97, 0.0557], ["O", "1a", 0.76, 0.0307, 0.5964], ["O", "1a", 0.8128, 0.3796, 0.3886], ["O", "1a", 0.8899, 0.8335, 0.313], ["O", "1a", 0.9096, 0.6749, 0.7393], ["O", "1a", 0.9479, 0.167, 0.9158], ["O", "1a", 0.994, 0.5745, 0.1804]], "relaxed_in": "r²SCAN+U (U = 1.7 eV on Mn and 2.5 eV on Fe)", "starting_structure": "a calculated one from the Materials Project"}, "ground_state": {"method": "r²SCAN+U", "program": "dft", "energy_above_hull_meV_per_atom": 30, "band_gap_eV": 0.0, "band_gap_with_spin_orbit_eV": 0.0, "magnetic_order": "ferrimagnetic", "kind_of_order_is_decided_in_this_method": false}, "notes_on_the_results": {"notes": ["Both edges belong to the majority spin.", "The structure was relaxed as a metal's, since r²SCAN+U leaves it no gap.", "The remaining notes are on the crystal's structure and ground state.", "The crystal's relaxation began in space group R3 with 36 atoms in the primitive cell, and didn't keep that symmetry.", "The magnetic order is undecided, since the lowest states are too close to rank with confidence.", "The ground state's Fermi level lies about 0.2 eV below a gap of about 2.2 eV, with 1 hole between them for every 36 atoms. A functional without exact exchange, or a high symmetry, can spread out a carrier that the real crystal traps.", "The crystal comes out as a metal with its U, which suits insulators: a U favours moments, and an order of charges or orbitals that would open a gap can be missed."]}, "run_times": {"this_property": ["HSE06 single point with band energies, 3 runs (36 atoms, 3×3×3 k-mesh, spin-polarised): from 2.0 min (bands at 7 k-points) to 2.4 min (bands at 9 k-points) on 32 vCPUs (AMD EPYC), summing to 6.5 min.", "PBEsol+U single point, 2 runs (36 atoms, 8 k-points, spin-polarised): 29 to 31 s each on 4 vCPUs (AMD EPYC).", "PBEsol+U search for the lowest filling of the orbitals (36 atoms, 8 k-points, spin-polarised, light settings): 37 s on 4 vCPUs (AMD EPYC).", "Together these used 3.6 vCPU-hours."]}}